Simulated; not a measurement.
{"conductor": "RuAl (CsCl type)", "boundary": "Σ5 (210)[001] symmetric tilt boundary", "disorientation_deg": 36.9, "guest": "H as an interstitial", "series": ["The resistance that guests add to the Σ5 (210)[001] symmetric tilt boundary of RuAl (CsCl type)", "The resistance that H adds to conductors' grain boundaries"], "method": "Landauer transmission at zero bias between two semi-infinite perfect crystals, from plane-wave PAW DFT in our DFT code, in r²SCAN, PBEsol and LAK (the meta-GGA of Lebeda, Aschebrock and Kümmel), all on one structure. The junction's potential comes from a slab of 159 atoms, with about 15 Å or more of each crystal, k-points that span 38 Å or more, a Gaussian smearing of 0.1 eV and no search for lower electronic states. Each crystal's potential comes from a bulk run of its own. The plane waves fade out smoothly around 510 eV in r²SCAN, 480 eV in PBEsol and 570 eV in LAK. The conductance per area, G, is averaged over the electrons' energies at 300 K, with the atoms at rest, and is summed over 567 inequivalent k-points in r²SCAN, which the program refined. With G₁ and G₂ the perfect crystals' ballistic conductances, the specific resistance is 1/G − (1/G₁ + 1/G₂)/2, a formula that takes the arriving electrons' directions to be randomised. 1 fΩ m² is 10⁻¹⁵ Ω m². Those sizes and methods are of the cell with 2.51 guests per nm². The clean boundary has the same cutoffs, in its own repeat.", "structure_found_by": "The clean boundary is flat, ordered and at 0 K. 1,671 trials on interatomic potentials, ranked by the learned potential PET-MAD, proposed its forms, at the crystal's own composition. r²SCAN relaxed the best in a periodic bicrystal, whose boundaries are about 12 Å apart, and this is the lowest that ended soundly, or the simplest that ties with it. It was then set between two perfect crystals at r²SCAN's lattice, which were held at the offset of that bicrystal's grains, and r²SCAN relaxed the 24 Å between them again, in a slab with about 7 Å or more of each. At 0.84 guests per nm², a learned potential proposed the guest's sites, r²SCAN relaxed 8 of them, and the lowest sound one was taken. Each denser cell starts from that site in a smaller repeat, with no new search, so it needn't be the lowest form at its coverage, and whether it would form wasn't calculated. Every cell was relaxed as a bicrystal with guests at one of its two boundaries, whose grains could part and slide, and then between perfect crystals as the clean one was. The guests are an ordered array, and not a random one. The dilute guest had no moment over 0.1 μB, so no cell has spin.", "tests": "On 15 ordered grain boundaries in 11 conductors, 25 Å of each crystal in the slab changed the resistance by at most 0.5%. Relaxing a region about 10 Å thicker around each of those boundaries changed its resistance by at most 2%. As a second code, SIESTA with TBtrans repeated 200 of our smaller ordered boundaries in PBEsol, on the same structures and by the same formula. Of those, 95 had a guest, and 183 were drawn at random. It gave no result on 2 more. Our DFT code's whole resistance differed from SIESTA's by a median 1.3%, and by at most 20%. In seven null tests, in which the guest was the host's own atom in a shaken supercell, the resistance came within 1.5% of the clean boundary's, and our margin for a real change is twice that. Without the refined run, what the guests add in the main method moved by a median 0.2% of the clean boundary's resistance, and by at most 3%, in 51 cells of 19 cases. A null test at copper's coherent twin was then 3.6% off, so without that run the margin is 7% at a boundary that reflects under a tenth.", "lab_check": "We found no usable measurement of what a known amount of an impurity adds to a boundary's resistance. On elemental metals' clean boundaries this method missed its lab check, as in earlier studies, since real polycrystals resisted up to several times as much.", "the_dilute_site": {"about": "In r²SCAN, PBEsol and RPBE, on r²SCAN's structures, scaled to each method's lattice, at a fixed length and at 0 K. A negative energy favours the boundary over the guest's lowest such site in the bulk. In 20 tests, twice the area moved such an energy by about 0.04 eV on average (3 to 6% of the mean size), and by 0.2 eV at most. The lab check above isn't of these energies.", "sort": "an added atom", "distance_from_the_boundary's_plane_A": 0.82, "segregation_energy_eV": {"r²SCAN": -0.41, "PBEsol": -0.46, "RPBE": -0.4}}, "by_coverage": [{"guests_per_nm2": 0.84, "guests'_spacing_along_their_rows_and_between_those_A": [8.9, 13.3], "doubts": ["Some of these results are doubtful; see the notes after them."], "results": {"r²SCAN": {"specific_resistance_fOhm_m2": 1.94, "conductance_per_fOhm_m2": 0.3726, "perfect_crystal's_ballistic_conductance_per_fOhm_m2": 1.34, "percent_of_channels_reflected": 72.1, "program's_estimate_of_the_k_sum's_error_in_the_conductance_percent": 0.8}, "PBEsol": {"specific_resistance_fOhm_m2": 1.81, "conductance_per_fOhm_m2": 0.391, "perfect_crystal's_ballistic_conductance_per_fOhm_m2": 1.34, "percent_of_channels_reflected": 70.7, "program's_estimate_of_the_k_sum's_error_in_the_conductance_percent": 1.0}, "LAK": {"specific_resistance_fOhm_m2": 2.1, "conductance_per_fOhm_m2": 0.3505, "perfect_crystal's_ballistic_conductance_per_fOhm_m2": 1.33, "percent_of_channels_reflected": 73.6, "program's_estimate_of_the_k_sum's_error_in_the_conductance_percent": 0.9}}, "clean_boundary's_specific_resistance_fOhm_m2": {"r²SCAN": 1.81, "PBEsol": 1.7, "LAK": 1.95}, "added_resistance_fOhm_m2": {"r²SCAN": 0.13, "PBEsol": 0.11, "LAK": 0.15}, "added_as_percent_of_the_clean": {"r²SCAN": 7, "PBEsol": 6, "LAK": 8}, "agreement": "All 3 methods with a value have it raise the resistance, by 6% to 8%.", "in_r²SCAN": {"guest's_neighbours_within_1.25_times_its_shortest_bonds_A": {"Ru": [1.88, 1.89, 1.89, 1.93]}, "widening_over_the_clean_boundary_A": 0.01, "grains'_slide_from_the_start_A": 0.01, "largest_change_in_a_distance_under_3.5_A_from_the_start_A": 0.02, "guest's_Bader_charge_e": "left out, as the program doubted its basins"}, "notes_on_the_results": {"doubts": ["In r²SCAN and PBEsol and LAK this cell or the clean one lacks the second, refined self-consistent run, so their difference is less sure.", "In the transmission's longer slab r²SCAN leaves a force of 0.16 eV/Å on a relaxed atom."]}}, {"guests_per_nm2": 2.51, "guests'_spacing_along_their_rows_and_between_those_A": [3.0, 13.4], "doubts": ["Some of these results are doubtful; see the notes after them."], "results": {"r²SCAN": {"specific_resistance_fOhm_m2": 2.03, "conductance_per_fOhm_m2": 0.3603, "perfect_crystal's_ballistic_conductance_per_fOhm_m2": 1.34, "percent_of_channels_reflected": 73.1, "program's_estimate_of_the_k_sum's_error_in_the_conductance_percent": 0.8}, "PBEsol": {"specific_resistance_fOhm_m2": 1.88, "conductance_per_fOhm_m2": 0.3807, "perfect_crystal's_ballistic_conductance_per_fOhm_m2": 1.34, "percent_of_channels_reflected": 71.6, "program's_estimate_of_the_k_sum's_error_in_the_conductance_percent": 0.8}, "LAK": {"specific_resistance_fOhm_m2": 2.22, "conductance_per_fOhm_m2": 0.3361, "perfect_crystal's_ballistic_conductance_per_fOhm_m2": 1.33, "percent_of_channels_reflected": 74.7, "program's_estimate_of_the_k_sum's_error_in_the_conductance_percent": 0.8}}, "clean_boundary's_specific_resistance_fOhm_m2": {"r²SCAN": 1.81, "PBEsol": 1.7, "LAK": 1.95}, "added_resistance_fOhm_m2": {"r²SCAN": 0.22, "PBEsol": 0.18, "LAK": 0.28}, "added_as_percent_of_the_clean": {"r²SCAN": 12, "PBEsol": 11, "LAK": 14}, "agreement": "All 3 methods with a value have it raise the resistance, by 11% to 14%.", "in_r²SCAN": {"guest's_neighbours_within_1.25_times_its_shortest_bonds_A": {"Ru": [1.85, 1.92, 1.92, 1.94]}, "widening_over_the_clean_boundary_A": 0.04, "grains'_slide_from_the_start_A": 0.03, "largest_change_in_a_distance_under_3.5_A_from_the_start_A": 0.22, "guest's_Bader_charge_e": "left out, as the program doubted its basins"}, "notes_on_the_results": {"doubts": ["In r²SCAN and PBEsol and LAK this cell or the clean one lacks the second, refined self-consistent run, so their difference is less sure.", "In the transmission's longer slab r²SCAN leaves a force of 0.16 eV/Å on a relaxed atom."]}}], "the_boundary": {"about": "In r²SCAN, for the clean boundary in the periodic bicrystal. A bond joins unlike atoms within 3.23 Å. An atom is disturbed if its neighbours lie, as a root mean square, over a tenth of the shortest bond from their places in either grain.", "lattice_constants_A": [2.983, 2.983, 2.983], "energy_J_m2": 1.198, "excess_volume_A3_per_A2": 0.22, "repeat's_area_A2": 39.8, "the_boundary's_plane_is": "no mirror or glide plane", "disturbed_atoms_per_nm2": 40.2, "net_bonds_missing_per_nm2": 15.1, "shortest_distances_A": {"bicrystal": {"Al–Al": 2.62, "Al–Ru": 2.42, "Ru–Ru": 2.56}, "bulk": {"Al–Al": 2.98, "Al–Ru": 2.58, "Ru–Ru": 2.98}}}, "structure_at_2.51_guests_per_nm2": {"guest's_place_among_the_atoms_between_counted_from_0": 33, "repeat_in_the_plane_A": [[2.983, 0.0, 0.0], [0.0, 13.3405, 0.0]], "lower_crystal": {"fills_the_heights_below_A": -0.249, "vectors_A": [[2.983, 0.0, 0.0], [0.0, 6.6703, 0.0], [0.0, -2.6681, 1.3341]], "atoms_A": [["Ru", 0.001, 11.814, 3.42], ["Al", 1.492, 11.147, 5.421]]}, "atoms_between_A": [["Al", 1.492, 8.48, 0.08], ["Al", 1.492, 1.808, 0.081], ["Ru", 0.001, 3.81, 0.745], ["Ru", 0.001, 10.48, 0.75], ["Al", 1.492, 5.814, 1.42], ["Al", 1.492, 12.477, 1.427], ["Ru", 0.001, 1.141, 2.08], ["Ru", 0.001, 7.821, 2.081], ["Al", 1.492, 3.153, 2.741], ["Al", 1.492, 9.823, 2.75], ["Ru", 0.001, 11.815, 3.44], ["Ru", 0.001, 5.155, 3.422], ["Al", 1.492, 0.482, 4.089], ["Al", 1.492, 7.166, 4.074], ["Ru", 0.001, 9.172, 4.755], ["Ru", 0.001, 2.491, 4.734], ["Al", 1.492, 11.141, 5.484], ["Al", 1.492, 4.49, 5.424], ["Ru", 0.001, 6.52, 6.069], ["Ru", 0.001, 13.153, 6.084], ["Al", 1.492, 1.827, 6.721], ["Al", 1.492, 8.502, 6.748], ["Ru", 0.001, 3.81, 7.427], ["Ru", 0.001, 10.433, 7.513], ["Al", 1.492, 5.826, 7.985], ["Al", 1.492, 12.481, 8.05], ["Ru", 0.001, 1.162, 8.726], ["Ru", 0.001, 7.775, 8.845], ["Al", 1.492, 3.072, 9.45], ["Al", 1.492, 9.789, 9.591], ["Ru", 0.001, 5.143, 9.951], ["Ru", 0.001, 11.852, 10.071], ["Al", 1.492, 0.553, 10.596], ["H", 0.001, 8.247, 10.723], ["Ru", 1.492, 7.056, 10.893], ["Ru", 0.001, 2.46, 11.729], ["Al", 1.492, 4.518, 11.821], ["Al", 1.492, 11.344, 11.908], ["Ru", 0.001, 9.388, 12.177], ["Al", 1.492, 0.901, 13.19], ["Al", 1.492, 7.583, 13.253], ["Ru", 0.001, 5.488, 13.556], ["Ru", 0.001, 12.197, 13.643], ["Al", 1.492, 10.161, 14.323], ["Al", 1.492, 3.529, 14.359], ["Ru", 0.001, 1.574, 15.01], ["Ru", 0.001, 8.21, 15.087], ["Al", 1.492, 6.178, 15.664], ["Al", 1.492, 12.887, 15.678], ["Ru", 0.001, 10.893, 16.322], ["Ru", 0.001, 4.23, 16.327], ["Al", 1.492, 8.919, 17.06], ["Al", 1.492, 2.243, 17.024], ["Ru", 0.001, 6.897, 17.679], ["Ru", 0.001, 0.237, 17.669], ["Al", 1.492, 4.895, 18.333], ["Al", 1.492, 11.573, 18.324], ["Ru", 0.001, 9.581, 19.032], ["Ru", 0.001, 2.905, 19.017], ["Al", 1.492, 7.564, 19.68], ["Al", 1.492, 0.892, 19.671], ["Ru", 0.001, 12.232, 20.34], ["Ru", 0.001, 5.56, 20.347], ["Al", 1.492, 10.236, 21.032], ["Al", 1.492, 3.56, 21.024], ["Ru", 0.001, 1.554, 21.679], ["Ru", 0.001, 8.225, 21.682], ["Al", 1.492, 12.891, 22.343], ["Al", 1.492, 6.221, 22.347], ["Ru", 0.001, 4.219, 23.029], ["Ru", 0.001, 10.892, 23.031]], "upper_crystal": {"fills_the_heights_above_A": 23.348, "vectors_A": [[-2.983, 0.0, 0.0], [0.0, -6.6703, 0.0], [0.0, 2.6681, 1.3341]], "atoms_A": [["Ru", 2.984, 1.559, 15.01], ["Al", 1.492, 2.226, 17.011]]}}, "run_times": ["r²SCAN relaxation between two leads, in our DFT code (110 atoms): 31 s on one H200.", "r²SCAN relaxation of a bicrystal and its third vector, in our DFT code, 2 runs (204 to 205 atoms): 121 to 284 s each on 32 vCPUs (AMD EPYC 9755, Intel Xeon).", "r²SCAN relaxation between two leads, in our DFT code, 2 runs (111 to 331 atoms): 377 to 2,170 s each on 32 vCPUs (AMD EPYC 9755, Intel Xeon).", "r²SCAN transmission in our DFT code (475 atoms): 647 s on one H100.", "PBEsol transmission in our DFT code (475 atoms): 472 s on one H100.", "LAK transmission in our DFT code (475 atoms): 1,290 s on one H100.", "r²SCAN transmission in our DFT code, 2 runs (158 to 159 atoms): 916 to 1,246 s each on 32 vCPUs (AMD EPYC).", "PBEsol transmission in our DFT code, 2 runs (158 to 159 atoms): 1,646 to 2,667 s each on 32 vCPUs (AMD EPYC 9755, Intel Xeon).", "LAK transmission in our DFT code, 2 runs (158 to 159 atoms): 971 to 2,963 s each on 32 vCPUs (AMD EPYC, AMD EPYC 9755).", "r²SCAN relaxation of a bicrystal and its third vector, in our DFT code, 2 runs (68 to 69 atoms): 117 to 205 s each on 16 vCPUs (AMD EPYC 9755, Intel Xeon 6975P-C)."]}